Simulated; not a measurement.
{"formula": "Y3Ag3Al8", "space_group": "Immm", "property": "optical response and colour of a metal", "method": {"name": "r²SCAN", "program": "dft", "known_error": "In our tests on 21 metals, its reflectance near 633 nm missed the measured one by 4 percentage points in the median, but by 19 to 28 in copper, TiN and AuAl₂, and in an earlier test by 38 in VN."}, "notes": ["The spectrum is that of independent particles, without local fields or spin–orbit coupling. The free electrons' damping isn't calculated, but taken as 0.1 eV. The transitions between bands are smeared by 0.1 eV, and their lifetimes, which would smooth peaks and dips, are left out.", "A reflectance is a flat surface's at normal incidence, and the colour is that of its mirror reflection in daylight. They and ε are means over polarisations. The film is free-standing and has that mean ε, and the sunlight is AM1.5G. The sphere is far smaller than the wavelength, and a value for a range is a mean over photon energy.", "r²SCAN puts the filled d bands of Ag too high, so any transitions from them begin too low, in a true metal by some tenths of an eV.", "The lowest plasmon is taken as the first energy at which ε₁ rises through zero with an ε₂ under 2, or under 5 if that zero is sharp. The strongest peak of energy loss can lie far higher. Over 8 eV ε₁ often grazes zero, so the plasmon can be many eV wide, and another zero could have counted. Its energy hasn't been tested against measurement."], "values": {"unscreened_plasma_energy_of_free_electrons_eV": 2.57, "least_unscreened_plasma_energy_over_polarisations_eV": 2.18, "polarisation_of_plasmon_and_onset": "along c", "lowest_plasmon_eV": 13.97, "interband_onset_eV": null, "reflectance_percent": {"450 nm": 60, "550 nm": 58, "633 nm": 60, "650 nm": 60}, "permittivity_at_633_nm": {"ε1": -0.45, "ε2": 28}, "interband_ε2": {"0.5 eV": 49, "0.75 eV": 45, "1 eV": 45, "1.25 eV": 41, "1.5 eV": 32, "2 eV": 27, "3 eV": 19, "5 eV": 5.9}, "plasmonic_quality_−ε1/ε2_at_633_nm": 0.02, "colour_CIELAB": {"L*": 81, "a*": 2, "b*": -1, "C*": 2}, "sunlight_absorbed_by_an_opaque_piece_percent": 39, "daylight_through_a_10_nm_film_percent": 17, "width_of_hyperbolic_range_eV": 0.0, "absorption_of_a_small_sphere_in_water_um2_per_um3": {"400 to 700 nm": 11, "700 to 1350 nm": 3.6}, "mean_interband_ε2_from_800_to_2500_nm": 42}, "structure": {"cell": {"a": 4.387, "b": 9.695, "c": 12.72}, "sites": [["Y", "2a", 0, 0, 0], ["Y", "4i", 0, 0, 0.2976], ["Ag", "2d", 0.5, 0, 0.5], ["Ag", "4h", 0, 0.1988, 0.5], ["Al", "8l", 0, 0.2836, 0.1344], ["Al", "8l", 0, 0.366, 0.3407]], "relaxed_in": "r²SCAN", "starting_structure": "a calculated one from the Alexandria database"}, "ground_state": {"method": "r²SCAN", "program": "dft", "energy_above_hull_meV_per_atom": 24, "magnetic_order": "none"}, "notes_on_the_results": {"notes": ["The free electrons' plasma energy is 2.57 eV (2.7 along a, 2.2 along b and 2.8 along c). The plasmon is given for light polarised along c, where the crystal conducts best. That polarisation's ε₁ first rises through zero at 0.36 eV, but with an ε₂ of 57 that is too damped to count as a plasmon. The lowest zero that is sharp, or has little loss, is the plasmon at 13.97 eV.", "For light polarised along c, the ε₂ of the transitions between bands is already over 1 at 0.3 eV, the lowest energy that is looked at, so no onset is given. A clear window, in which it stays under 1 just above the plasmon, is looked for only where the plasmon lies under 5 eV.", "At 633 nm, by axis, ε is 2.0 + 31i along a, −5.6 + 24i along b and 2.2 + 30i along c. Depending on the polarisation, it reflects 59% along a, 61% along b and 59% along c, a contrast of 2 points.", "The absorption of a small sphere of it in water has no strong, clear peak between 0.5 and 5 eV, but rises to 86 μm² per μm³ by 5 eV. The sphere's plasmon needs ε₁ near −3.5 and a small ε₂.", "From 1.22 eV to 2.18 eV, ε₁ is negative for one polarisation and positive for another, and that is the widest of several such stretches. But to count as hyperbolic it has to be larger in size than ε₂ in both, and no such range is 0.05 eV wide. Within that stretch it comes nearest at 1.36 eV, where ε is 9.8 + 31i along a, −9.1 + 42i along b and 7.9 + 29i along c."]}, "run_times": {"this_property": ["r²SCAN single point with independent-particle optics (14 atoms, 288 k-points, 144-point k-mesh for the optics, 152 bands, k·p interpolation between the k-points): 44 s on 16 vCPUs (AMD EPYC)."]}}